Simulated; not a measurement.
{"formula": "K2SrGaBr5", "space_group": "Cmc2_1", "property": "Bader charges", "method": {"name": "r²SCAN+rVV10, with Bader's analysis of the density", "program": "our DFT code", "known_error": "In our tests on over 100 crystals, our DFT code's and VASP's mean charges of an element differed by 0.01 e in the median, and by about 0.3 e at most, in perchlorates, where our DFT code's match a calculation with all the electrons."}, "notes": ["Sites are numbered by element in the order of the structure's list, and are given only where an element's atoms differ by 0.05 e or more.", "A Bader charge is not an oxidation state: in a salt it's usually smaller, and in an alloy it also counts how the atoms share the space.", "Our own script averages the atoms' charges, and gives any maximum of the density on a bond between two like atoms of a non-metal or metalloid to those atoms.", "The remaining notes are on the crystal's structure and ground state.", "The gap of a halide in r²SCAN+rVV10 is typically 25 to 35% too narrow, by our tests."], "values": {"mean_charges_e": {"K": 0.86, "Sr": 1.58, "Ga": 0.64, "Br": -0.79}, "charges_of_unlike_sites_e": {"Br1": -0.73, "Br2": -0.82, "Br3": -0.79, "Br4": -0.81, "Br5": -0.78}, "mean_basin_volumes_Å3": {"K": 22.8, "Sr": 19.4, "Ga": 26.6, "Br": 43.5}}, "structure": {"cell": {"a": 4.486, "b": 19.102, "c": 14.753}, "sites": [["K", "4a", 0, 0.0838, 0], ["K", "4a", 0, 0.1301, 0.3574], ["Sr", "4a", 0, 0.2283, 0.628], ["Ga", "4a", 0, 0.4553, 0.2084], ["Br", "4a", 0, 0.0772, 0.5802], ["Br", "4a", 0, 0.2575, 0.9861], ["Br", "4a", 0, 0.2942, 0.2644], ["Br", "4a", 0, 0.383, 0.6658], ["Br", "4a", 0, 0.4956, 0.8929]], "relaxed_in": "r²SCAN+rVV10", "starting_structure": "a calculated one from the Alexandria database"}, "ground_state": {"method": "r²SCAN+rVV10", "program": "our DFT code", "energy_above_hull_meV_per_atom": 114, "magnetic_order": "none"}, "notes_on_the_results": {"notes": ["The basins leave out 2% of the cell, where the density is under 0.001 electrons per bohr³."]}, "run_times": {"this_property": ["Our DFT code, r²SCAN+rVV10 single point with Bader charges (18 atoms, 80 k-points): 33 s on 16 vCPUs (Intel Xeon)."]}}